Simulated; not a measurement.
{"formula": "TlCuRhBr6", "space_group": "C2", "property": "band gap", "method": {"name": "HSE06, without phonons or spin–orbit coupling, but for the values that name the coupling", "program": "dft", "known_error": "In our tests on 44 magnetic insulators of 3d metals, HSE06 missed the measured gap, mostly an edge of absorption, by 0.7 eV on average, and was usually too wide."}, "notes": ["Whether the gap is direct is judged in the zone of the magnetic cell, which is twice as large as the crystal's primitive cell and folds its bands.", "That is with the moments along c, and is only an estimate, since a magnet's band edges may be other states in the two methods.", "The remaining notes are on the crystal's structure and ground state.", "r²SCAN binds monovalent Cu in halides too weakly against divalent Cu and the metal, by 0.3 to 0.5 eV for each Cu atom in our tests against measurement. So it makes the real CuCl, CuBr and CuI unstable, and halides with less Cu too stable.", "r²SCAN+rVV10 can choose the wrong magnetic order, or give one to a crystal that really has none."], "caution": "The crystal's structure or ground state is in some doubt; see the notes after the results.", "values": {"band_gap_eV": 1.41, "gap_type": "indirect", "least_direct_gap_eV": 1.45, "band_gap_with_spin_orbit_eV": 1.39, "sizes_of_the_largest_moments_within_atomic_spheres_μB": {"Cu": 0.59}}, "structure": {"cell": {"a": 6.452, "b": 11.481, "c": 7.088, "beta": 90.87}, "sites": [["Tl", "2a", 0, 0, 0], ["Cu", "2b", 0, 0.3328, 0.5], ["Rh", "2b", 0, 0.6707, 0.5], ["Br", "4c", 0.1412, 0.5132, 0.302], ["Br", "4c", 0.1851, 0.8202, 0.3085], ["Br", "4c", 0.1933, 0.1856, 0.2838]], "relaxed_in": "r²SCAN+rVV10", "starting_structure": "a calculated one from the Alexandria database"}, "ground_state": {"method": "r²SCAN+rVV10", "program": "dft", "energy_above_hull_meV_per_atom": 66, "band_gap_eV": 0.33, "band_gap_with_spin_orbit_eV": 0.31, "magnetic_order": "antiferromagnetic", "kind_of_order_is_decided_in_this_method": false}, "notes_on_the_results": {"notes": ["The gap with spin–orbit coupling is HSE06's, less the 0.02 eV that the coupling takes from the gap in r²SCAN+rVV10 on this structure.", "The coupling changes the ground state's gap by at most a third, and on average narrows its direct gaps by under a third of the least one, so the bands are taken not to be inverted by it.", "The remaining notes are on the crystal's structure and ground state.", "The crystal's relaxation began in space group P312 with 9 atoms in the primitive cell, and didn't keep that symmetry.", "Against the structure on which the magnetic orders were first compared, the lowest one's relaxation strains the crystal by up to 1.6% and shifts atoms by up to 0.10 Å."]}, "run_times": {"this_property": ["HSE06 single point with band energies (18 atoms, 18 k-points, bands at 8 k-points, spin-polarised): 77 s on 32 vCPUs (Intel Xeon)."]}}